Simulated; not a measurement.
{"formula": "Mg3Pd2Au3", "space_group": "Pmmm", "property": "electric field gradients and quadrupole couplings", "method": {"name": "r²SCAN", "program": "our DFT code", "known_error": "These runs use's own PAW data, which differ from the ground state's."}, "notes": ["The gradients are for atoms at rest. Vzz is the tensor's principal value of largest size. A coupling is the size of eQVzz/h, for the isotope's tabulated quadrupole moment Q (Stone, IAEA, INDC(NDS)-0833, 2021). A site's number counts its element's sites in the structure's order.", "Spin–orbit coupling is left out, which can move the gradients at and beside Au. In our tests it moved some heavy elements' by next to nothing, and Bi's in Bi₂Se₃ by over half."], "caution": "Some of these results are doubtful; see the notes after them.", "values": {"sites": {"Mg1": {"Vzz_1e21_V_per_m2": -0.58, "asymmetry": 0.87, "isotope": "25Mg", "quadrupole_coupling_size_MHz": 2.77, "highest_NQR_line_MHz": 0.749}, "Mg2": {"Vzz_1e21_V_per_m2": -0.29, "asymmetry": 0.9, "isotope": "25Mg", "quadrupole_coupling_size_MHz": 1.38, "highest_NQR_line_MHz": 0.372}, "Mg3": {"Vzz_1e21_V_per_m2": -0.46, "asymmetry": 0.93, "isotope": "25Mg", "quadrupole_coupling_size_MHz": 2.23, "highest_NQR_line_MHz": 0.596}, "Pd": {"Vzz_1e21_V_per_m2": -3.68, "asymmetry": 0.95, "isotope": "105Pd", "quadrupole_coupling_size_MHz": 58.7, "highest_NQR_line_MHz": 15.6}, "Au1": {"Vzz_1e21_V_per_m2": -12.5, "asymmetry": 0.29, "Vzz_axis": "along c", "isotope": "197Au", "quadrupole_coupling_size_MHz": 166, "highest_NQR_line_MHz": 84.0}, "Au2": {"Vzz_1e21_V_per_m2": 12.4, "asymmetry": 0.55, "Vzz_axis": "along c", "isotope": "197Au", "quadrupole_coupling_size_MHz": 163, "highest_NQR_line_MHz": 85.8}}}, "structure": {"cell": {"a": 4.102, "b": 4.134, "c": 7.76}, "sites": [["Mg", "1a", 0, 0, 0], ["Mg", "1c", 0, 0, 0.5], ["Mg", "1f", 0.5, 0.5, 0], ["Pd", "2s", 0.5, 0, 0.24], ["Au", "1h", 0.5, 0.5, 0.5], ["Au", "2r", 0, 0.5, 0.2412]], "relaxed_in": "r²SCAN", "starting_structure": "a calculated one from the Alexandria database"}, "ground_state": {"method": "r²SCAN", "program": "our DFT code", "energy_above_hull_meV_per_atom": 23, "magnetic_order": "none"}, "notes_on_the_results": {"notes": ["By Löwdin's projections in our DFT code, Au1's d orbitals hold 9.80 electrons, and dxy + dx²−y² − (dxz + dyz)/2 − dz² is +0.01, with z along the axis of Vzz; Au2's d orbitals hold 9.79 electrons, and dxy + dx²−y² − (dxz + dyz)/2 − dz² is −0.01, with z along the axis of Vzz. These counts move charge from anions to cations, so they compare only between sites with like neighbours, and to about 0.03 electron. A positive imbalance makes Vzz more positive, but uneven p orbitals, which aren't counted, often outweigh it.", "The gradient at Pd is what is left of large parts that cancel. In our repeats of gradients over 0.3 × 10²¹ V/m² that passed our other checks, our DFT code's and VASP's sizes differed by over a quarter at 3 of 36 sites of Pd.", "The gradient at Au1 and Au2 is less sure than the known error says. Those of linear gold(I) were 11 to 38% too small, and those of square-planar gold(III) up to 1.9 mm/s off, most of all where the measured one is near zero.", "At Mg1, Mg2, Mg3 and Pd, a coarser mesh of k-points may change the gradient by up to a quarter, or by 0.04 × 10²¹ V/m² where it is small.", "Where the asymmetry is near 1, Vzz's sign and axis say little."]}, "run_times": {"this_property": ["Our DFT code, r²SCAN single point with electric field gradients (8 atoms, 3,060 k-points): 2.9 min on 4 vCPUs (Intel Xeon).", "Our DFT code, r²SCAN single point with electric field gradients on a coarser k-mesh as a check (8 atoms, 1,452 k-points): 79 s on 4 vCPUs (Intel Xeon).", "Our DFT code, r²SCAN single point (8 atoms, 648 k-points): 44 s on 4 vCPUs (Intel Xeon).", "Together these used 20 vCPU-minutes."]}}